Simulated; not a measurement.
{"formula": "RhGe", "space_group": "Pnma", "property": "orbital make-up of the electronic states", "method": {"name": "r²SCAN, with Löwdin's projections of the states", "program": "our DFT code", "known_error": "In our tests on 61 crystals, our DFT code and VASP agreed within 0.05 eV on a centre and 1 point on a share nine times in ten, but another choice of orbitals often changes a share by 10 to 60% of itself, and typically moves a centre by 0.1 eV, or by 0.3 for an early metal's d and 0.7 for a metal's p."}, "notes": ["Our DFT code projects the states on free atoms' orbitals, made orthogonal by Löwdin's method, and our own script averages over energy, so counts and shares are approximate.", "A shell's centre is the mean energy of the middle 80% of its filled states, over all its element's atoms, and its marks are the means around their 10% and 90% points. Its count includes its share of the bonds, so a formally empty shell has one too.", "Energies are from the Fermi level, and states are counted down to −12 eV, or −17 for Ge 4s and Ge 4p. A shell may have gaps between its marks, so its centre is a mean and needn't be a level. Weight in a distant band can pull a mark far out, and the centre too.", "Densities of states are of both spins, and are converged to about 5%, except beside narrow peaks and in dips. Those at the Fermi level are averaged over about 0.1 eV, so beside a steep edge they take in its tail.", "The rest of the states lies in shells that aren't named, such as most elements' outer s, or in no orbital, as between the atoms. Most metals' empty p shells aren't projected on, so their neighbours' counts and shares take in part of that weight."], "values": {"filled_shells": {"Rh 4d": {"electrons_per_atom": 8.4, "centre_eV": -2.71, "lower_mark_eV": -5.2, "upper_mark_eV": -0.9}, "Ge 4s": {"electrons_per_atom": 1.4, "centre_eV": -8.99, "lower_mark_eV": -11.0, "upper_mark_eV": -4.2}, "Ge 4p": {"electrons_per_atom": 2.6, "centre_eV": -3.74, "lower_mark_eV": -7.2, "upper_mark_eV": -0.9}}, "states_at_the_fermi_level_per_eV_per_atom": 0.46, "mean_states_per_eV_per_atom_in_ranges_from_the_fermi_level": {"−1.5 to 0 eV": 0.82, "−0.3 to 0 eV": 0.57, "0 to 0.3 eV": 0.33, "0 to 1.5 eV": 0.28}, "shares_at_the_fermi_level_percent": {"Rh 4d": 57, "Ge 4p": 33, "Ge 4s": 6, "the rest": 5}, "states_at_the_fermi_level_per_eV_per_atom_of_its_element": {"Rh 4d": 0.52, "Ge 4s": 0.052, "Ge 4p": 0.3}}, "structure": {"cell": {"a": 5.653, "b": 3.336, "c": 6.411}, "sites": [["Rh", "4c", 0.0044, 0.25, 0.204], ["Ge", "4c", 0.1926, 0.25, 0.5664]], "relaxed_in": "r²SCAN", "starting_structure": "a measured one from the Crystallography Open Database"}, "ground_state": {"method": "r²SCAN", "program": "our DFT code", "energy_above_hull_meV_per_atom": 0, "magnetic_order": "none"}, "notes_on_the_results": {"notes": ["Within 1.5 eV of the Fermi level the density of states, per eV and atom and averaged over about 0.1 eV, is highest (1.36) at −1.25 eV. Within 1.5 eV of the Fermi level it is lowest (0.17) at +0.60 eV."]}, "run_times": {"this_property": ["Our DFT code, r²SCAN single point with density of states (8 atoms, 462 k-points, 2,400-point k-mesh for the density of states): 14 s on 16 vCPUs (AMD EPYC)."]}}